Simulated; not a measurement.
{"formula": "NbRuPd2", "space_group": "Pmma", "property": "orbital make-up of the electronic states", "method": {"name": "r²SCAN, with Löwdin's projections of the states", "program": "our DFT code", "known_error": "In our tests on 61 crystals, our DFT code and VASP agreed within 0.05 eV on a centre and 1 point on a share nine times in ten, but another choice of orbitals often changes a share by 10 to 60% of itself, and typically moves a centre by 0.1 eV, or by 0.3 for an early metal's d and 0.7 for a metal's p."}, "notes": ["Our DFT code projects the states on free atoms' orbitals, made orthogonal by Löwdin's method, and our own script averages over energy, so counts and shares are approximate.", "A shell's centre is the mean energy of the middle 80% of its filled states, over all its element's atoms, and its marks are the means around their 10% and 90% points. Its count includes its share of the bonds, so a formally empty shell has one too.", "Energies are from the Fermi level, and states are counted down to −12 eV, or −17 for Nb 4d. A shell may have gaps between its marks, so its centre is a mean and needn't be a level. Weight in a distant band can pull a mark far out, and the centre too.", "Densities of states are of both spins, and are converged to about 5%, except beside narrow peaks and in dips. Those at the Fermi level are averaged over about 0.1 eV, so beside a steep edge they take in its tail.", "The rest of the states lies in shells that aren't named, such as most elements' outer s, or in no orbital, as between the atoms. Most metals' empty p shells aren't projected on, so their neighbours' counts and shares take in part of that weight."], "structure": {"cell": {"a": 3.907, "b": 3.774, "c": 8.217}, "sites": [["Nb", "2e", 0.25, 0, 0.1386], ["Ru", "2f", 0.25, 0.5, 0.8731], ["Pd", "2e", 0.25, 0, 0.6319], ["Pd", "2f", 0.25, 0.5, 0.3742]], "relaxed_in": "r²SCAN", "starting_structure": "a calculated one from the Alexandria database"}, "values": {"filled_shells": {"Nb 4d": {"electrons_per_atom": 4.0, "centre_eV": -3.16, "lower_mark_eV": -5.2, "upper_mark_eV": -0.9}, "Ru 4d": {"electrons_per_atom": 7.3, "centre_eV": -2.69, "lower_mark_eV": -4.9, "upper_mark_eV": -0.7}, "Pd 4d": {"electrons_per_atom": 9.2, "centre_eV": -3.35, "lower_mark_eV": -5.3, "upper_mark_eV": -1.4}}, "states_at_the_fermi_level_per_eV_per_atom": 0.61, "mean_states_per_eV_per_atom_in_ranges_from_the_fermi_level": {"−1.5 to 0 eV": 0.83, "−0.3 to 0 eV": 0.59, "0 to 0.3 eV": 0.63, "0 to 1.5 eV": 0.78}, "shares_at_the_fermi_level_percent": {"Ru 4d": 31, "Pd 4d": 26, "Nb 4d": 26, "the rest": 17}, "states_at_the_fermi_level_per_eV_per_atom_of_its_element": {"Nb 4d": 0.64, "Ru 4d": 0.75, "Pd 4d": 0.32}}, "ground_state": {"method": "r²SCAN", "program": "our DFT code", "energy_above_hull_meV_per_atom": 76, "magnetic_order": "none"}, "notes_on_the_results": {"notes": ["Within 1.5 eV of the Fermi level the density of states, per eV and atom and averaged over about 0.1 eV, is highest (1.59) at the lower end of that range. Within 1.5 eV of the Fermi level it is lowest (0.57) at −0.10 eV."]}, "run_times": {"this_property": ["Our DFT code, r²SCAN single point with density of states (8 atoms, 450 k-points, 2,312-point k-mesh for the density of states): 22 s on 16 vCPUs (Intel Xeon)."]}}